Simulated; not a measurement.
{"step": "Ta(HCl)(NH2)* → Ta(NH2)* + HCl*", "face": "ε-TaN(10-11)", "about": "Part of a network of reactions for the thermal atomic layer deposition of TaN on itself. The slab was cut from the crystal at rev-vdW-DF2's lattice (a = 5.210, c = 2.913 Å), and is 9.2 Å thick, with its lowest 58% of atoms held and N outermost. In rev-vdW-DF2 it had the lowest surface energy of 12 endings with the film's own formula, of 4 low-index faces that aren't polar, each in its smallest cell. In rev-vdW-DF2's tests of this slab with Cl, CO and an adatom, a finer k-mesh than the energies' moved an energy of adsorption by up to 0.02 eV (0.7%), a wider cell (where the site was the same) by 0.006 eV (0.3%), and more held layers by 0.03 eV (1.1%), where the percentages are of those energies' mean size. Vibrations are taken on a rigid slab, so by the reduced mass the stretch of a bond to one of its N, other than H's, can be a quarter or more too low. The film is taken to be this form of the crystal, though it may grow in another, or be amorphous.", "method": "Plane-wave PAW DFT in our DFT code. rev-vdW-DF2 made the structures and vibrations, from starts that learned potentials proposed, and r²SCAN+rVV10, optB88-vdW and RPBE are single points on those structures. optB88-vdW is close kin to rev-vdW-DF2, so their agreement shows little, and RPBE has no dispersion, so it binds large fragments too weakly. A star marks what is adsorbed. Each fragment is alone in its cell on a clean face, where a film that grows is crowded and rough. Energies are electronic, with no zero-point energy unless they say so. The slab is Ta48N48, with its lowest 56 atoms held, in a cell of 1.12 nm² by 27.5 Å, with a dipole correction. Its k-mesh is 2×2 shifted for structures and 3×3 shifted for energies, which are extrapolated from a Gaussian smearing of 0.2 eV. Each energy had a search for lower electronic states. rev-vdW-DF2's also tested for a magnet, and the other methods have spin only where it found one. Wavenumbers are with the slab held still, so by the reduced mass the stretch of a bond to one of its atoms is too low, by up to about half where that atom is much the lighter. Reactants and products are each at their lowest found, and apart, from runs that aren't among those timed here. Atoms count as bonded within 1.22 times the sum of their covalent radii plus 0.1 Å, and hollows of different stacking aren't told apart.", "search": "The learned potential PET-MAD began 18 scans and 40 guesses with the bonds half made, and refined the lowest, which it also tried at 24 other places. Another learned potential climbed from 32 copies of the lowest tops. A second search began from a low pose of Ta(HCl)(NH2)* that DFT had relaxed, and DFT also tried pulling that apart. DFT tried 2 of the lowest paths, and a lower one may exist. Moves between sites and conformers are taken to be faster than the step. One calculator jumped between all these structures, which is the likely cause of any warning on its trajectory's energy.", "known_errors": ["Against 15 barriers of small molecules on Ru, Rh, Ir and NiAl, derived from measurements (three are those of functionals that match molecular beams, one of them RPBE), the mean absolute error was 0.41 eV (46% of the mean size) in rev-vdW-DF2, 0.50 (55%) in r²SCAN+rVV10, 0.35 (39%) in optB88-vdW and 0.16 (18%) in RPBE. On average rev-vdW-DF2 put the 7 from the gas 0.56 eV (77%) too low, the 5 splittings on the surface 0.29 eV (31%) too low and the 3 recombinations 0.28 eV (22%) too high. In rev-vdW-DF2, 29 differences between them of over 0.2 eV (0.87 on average) were 58% off, and 86% had the right sign. So rev-vdW-DF2 missed our pass mark (0.2 eV and 25%, with differences under 50% off and 85% right in sign). RPBE met it. Trends between faces are barely tested. No measured case had a halogen, a precursor or a large ligand, or was on Mo or a silicide.", "In all 26 whole reactions that were checked against tabulated enthalpies (of metal halides, carbonyls and RuO₄), all four methods put the way from the gaseous precursor to the film too far uphill, by a mean 1.6 to 1.9 eV a molecule (47% to 57% of the mean size). Their spread doesn't show this error, and how it's shared among the steps is unknown.", "A random 162 steps were searched again on PET-MAD alone, about three times as hard and from another seed. In rev-vdW-DF2 its top was over 0.1 eV lower (about 14% of a typical barrier) in 24, and that much higher in 11. Only 10 of the lower ones were converged saddles that lead to the products, and those were at most 0.5 eV lower.", "As a test of the program alone, VASP made r²SCAN+rVV10 single points on the same structures for 1099 steps of smaller fragments without spin. Its barriers differed from our DFT code's by a mean 0.004 eV (0.6% of their mean size), and by at most 0.03."], "outcome": "The top is a saddle that was converged on DFT's forces, with a negative curvature along its mode. DFT relaxations from its two sides gave the structures before and after it. Those could stop at 0.05 eV/Å, so either may be a shelf and no true minimum.", "top_above_the_reactants_eV": {"rev-vdW-DF2": 0.33, "r²SCAN+rVV10": 0.45, "optB88-vdW": 0.27, "RPBE": 0.35, "range": "0.18 eV, 51% of their mean size (0.18 eV without RPBE)"}, "rates": {"about": "By transition-state theory, at kT/h over the highest in free energy of the top and the two sides, with no tunnelling, diffusion or count of equivalent paths. Where two fragments meet, a constant is per site, and is to be multiplied by both coverages. The adsorbate's atoms vibrate harmonically on a rigid slab, with imaginary modes and those under 50 cm⁻¹ raised to that, which understates the entropy of what is loosely bound.", "°C": [200, 300, 400], "forward": {"rev-vdW-DF2_zero_point_change_to_the_top_eV": -0.03, "rev-vdW-DF2_prefactor_over_the_top_at_300_°C_per_s": "8.9e+11", "log10_rate_constant_per_s": {"rev-vdW-DF2": [8.7, 9.3, 9.7], "r²SCAN+rVV10": [7.4, 8.2, 8.8], "optB88-vdW": [9.4, 9.8, 10.1], "RPBE": [8.5, 9.1, 9.5], "range": [2.0, 1.6, 1.3], "range_without_RPBE": [2.0, 1.6, 1.3]}}}, "in_rev-vdW-DF2": {"apart": {"Ta(HCl)(NH2)*": "Ta to 2 N and 4 Ta; N to 1 Ta", "Ta(NH2)*": "Ta to 2 N and 4 Ta; N to 1 Ta"}, "along_the_path": {"before": {"eV_against_the_top_on_the_structures_mesh": 0.0, "parting_Ta1–Cl2_Å": 2.67, "bonded": "Ta to 1 N and 4 Ta; Cl to 1 Ta; N to 1 Ta"}, "top": {"eV_against_the_top_on_the_structures_mesh": 0.0, "parting_Ta1–Cl2_Å": 2.81, "bonded": "Ta to 1 N and 4 Ta; Cl to 1 Ta; N to 1 Ta"}, "after": {"eV_against_the_top_on_the_structures_mesh": -2.14, "parting_Ta1–Cl2_Å": 4.0, "bonded": "Ta to 1 N and 4 Ta; Cl to 2 Ta; H to 3 Ta; N to 1 Ta"}}, "at_the_top": {"bonds_to_the_slab_Å": {"Ta1–N(s)": [2.13], "Ta1–Ta(s)": [2.67, 2.91, 2.95, 3.05], "Cl2–Ta(s)": [2.68], "N4–Ta(s)": [2.23]}, "own_bonds_Å": {"Ta1–Cl2": 2.81, "Cl2–H3": 1.37, "Ta1–N4": 2.14, "N4–H5": 1.03, "N4–H6": 1.03}, "bader_charge_e": -0.07, "bader_charges_e": {"Ta1": 0.75, "Cl2": -0.41, "H3": 0.18, "N4": -1.31, "H5": 0.36, "H6": 0.37}, "work_function_eV": {"clean": 4.28, "with_it": 3.4}, "d_band_centre_of_the_bonded_atoms_when_clean_eV": 0.9, "largest_move_of_a_slab_atom_Å": 0.3, "wavenumbers_cm-1": "23i 77 95 113 145 160 167 348 358 467 489 571 675 748 1468 1895 3288 3373", "structure_Å": "Ta1 0.00 0.00 1.12; Cl2 -1.06 -2.45 2.03; H3 -0.78 -3.51 2.85; N4 -0.34 2.03 1.69; H5 0.35 2.54 2.25; H6 -1.28 2.21 2.07; Ta(s) 1.09 0.14 -1.31; Ta(s) -2.26 0.05 -0.71; Ta(s) -0.20 2.61 -0.46; Ta(s) -0.27 -2.43 -0.53; N(s) 1.37 -1.37 0.24"}}, "notes": ["HCl* has no energy, as it relaxed to Cl* + H*.", "Past the top further bonds part, to give Ta(NH2)* + Cl* + H*, so the path doesn't end at the equation's products, and any backward rate follows only from detailed balance."], "doubts": ["Some of these results are doubtful; see the notes after them."], "notes_on_the_results": {"doubts": ["No minimum was found for HCl on this face, so the barrier leaves out the products. With HCl as a gas they lie 0.58 eV above the reactants in rev-vdW-DF2, and 0.25 eV above this top, so freeing it takes at least that much more."]}, "run_times": ["a search for a fragment's poses with the learned potential PET-MAD (102 atoms): 1,003 s on 16 vCPUs (Intel Xeon).", "a search for a step's saddles with the learned potential PET-MAD, 2 runs (102 atoms): 2,022 to 3,638 s each on 16 vCPUs (AMD EPYC).", "rev-vdW-DF2 search for a saddle and its ends in our DFT code, with the learned potential PET-MAD choosing the steps, 4 runs (102 atoms): 1,744 to 12,423 s each on 16 vCPUs (AMD EPYC, Intel Xeon).", "rev-vdW-DF2 relaxation of a slab in our DFT code (96 atoms): 72 s on 16 vCPUs (AMD EPYC).", "rev-vdW-DF2 single point on a slab in our DFT code, with a search for lower electronic states, 3 runs (96 to 102 atoms): 88 to 833 s each on 16 vCPUs (AMD EPYC, Intel Xeon).", "r²SCAN+rVV10 single point on a slab in our DFT code, with a search for lower electronic states, 2 runs (96 to 102 atoms): 280 to 812 s each on 16 vCPUs (AMD EPYC, Intel Xeon).", "optB88-vdW single point on a slab in our DFT code, with a search for lower electronic states, 2 runs (96 to 102 atoms): 127 to 355 s each on 16 vCPUs (Intel Xeon).", "RPBE single point on a slab in our DFT code, with a search for lower electronic states, 2 runs (96 to 102 atoms): 99 to 103 s each on 16 vCPUs (AMD EPYC, Intel Xeon).", "searches for saddles and their ends with a learned potential, and not DFT (102 atoms): 47 s on one shared H100.", "rev-vdW-DF2 relaxation of a held top in our DFT code, with the learned potential PET-MAD choosing the steps (102 atoms): 277 s on 16 vCPUs (AMD EPYC).", "rev-vdW-DF2 force constants of an adsorbate by finite differences in our DFT code (102 atoms): 1,013 s on 16 vCPUs (AMD EPYC)."]}